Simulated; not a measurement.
{"formula": "Tl2Ag2ZrS4", "space_group": "C2/m", "property": "relaxed structure and formation energy", "method": {"name": "r²SCAN", "program": "our DFT code", "known_error": "On compounds other than oxides and halides in our tests, it missed measured formation enthalpies by 0.06 eV per atom and volumes by 1.6% on average. Its competing phases and elements may have used any of our builds. Put on one zero, their energies agreed within 0.13 meV per atom in nine of ten, but about one magnetic run in fifty ended in another state."}, "notes": ["A learned potential took the relaxation's first steps, and DFT finished it. No distortion of lower symmetry was looked for, except any that an order of spins or orbitals brings, so the crystal may be unstable against one.", "The values with spin–orbit coupling rest on a further run, with no atom moved. All the others leave it out. In our tests on six compounds, our DFT code and VASP differed by 0.01 eV per atom on average in the coupling's effect on the formation energy.", "The hull is built from a list of measured and predicted phases of these elements, in the same method. Most of those were relaxed by a learned potential and then loosely by DFT, which in a few left the potential's cell as it was.", "In our tests the cohesive energies of 22 transition metals missed by 0.4 eV per atom on average, and a compound carries its elements' errors in proportion.", "Without spin–orbit coupling, which lowers free atoms of Tl, Pb, Bi and Po, the cohesive energy is too high.", "A label such as S1 counts that element's sites, in the structure's order.", "Our list of phases has no other structure of this formula, so none was compared.", "r²SCAN puts Cu's and Ag's filled d levels too high, so such a compound's gap is typically 0.6 to 1.1 eV too narrow, and can close."], "structure": {"cell": {"a": 14.958, "b": 3.902, "c": 7.695, "beta": 111.76}, "sites": [["Tl", "4i", 0.142, 0, 0.5672], ["Ag", "4i", 0.3228, 0, 0.0403], ["Zr", "2a", 0, 0, 0], ["S", "4i", 0.1869, 0, 0.1914], ["S", "4i", 0.4981, 0, 0.2277]], "relaxed_in": "r²SCAN", "before_relaxation": {"source": "a calculated one from the Alexandria database", "space_group": "C2/m", "cell": {"a": 14.943, "b": 3.924, "c": 7.764, "beta": 111.63}, "sites": [["Tl", "4i", 0.1414, 0, 0.5699], ["Ag", "4i", 0.3247, 0, 0.0363], ["Zr", "2a", 0, 0, 0], ["S", "4i", 0.1879, 0, 0.1927], ["S", "4i", 0.4995, 0, 0.2282]]}}, "values": {"formation_energy_eV_per_atom": -0.792, "energy_above_hull_meV_per_atom": 38, "cohesive_energy_eV_per_atom": 3.84, "band_gap_eV": 1.01, "gap_is_direct": false, "least_direct_gap_eV": 1.03, "density_g_per_cm3": 6.72, "volume_Å3_per_atom": 23.17, "magnetic_order": "none", "formation_energy_with_spin_orbit_eV_per_atom": -0.757, "band_gap_with_spin_orbit_eV": 1.01, "least_direct_gap_with_spin_orbit_eV": 1.04, "dimensions_of_bonding": 3, "is_polar": false, "nearest_neighbours_Å": {"Ag–S": 2.48, "Zr–S": 2.63, "Tl–S": 3.2}, "neighbours": {"Tl": "7 S at 3.20 to 3.62 Å and 3 Ag (2 at 3.47 and 1 at 3.64 Å)", "Ag": "4 S (1 at 2.48, 2 at 2.61 and 1 at 2.69 Å), 2 Ag at 2.82 Å, 2 Zr at 3.40 Å and 2 Tl at 3.47 Å [AgS₄ tetrahedron, angles 97 to 124°]", "Zr": "6 S at 2.63 Å and 4 Ag at 3.40 Å [ZrS₆ octahedron, angles 84 to 96°]", "S1": "3 Ag (2 at 2.61 and 1 at 2.69 Å), 1 Zr at 2.63 Å and 3 Tl (1 at 3.20 and 2 at 3.21 Å)", "S2": "1 Ag at 2.48 Å, 2 Zr at 2.63 Å and 4 Tl (2 at 3.33 and 2 at 3.62 Å)"}, "shortest_distances_of_other_pairs_Å": {"Tl–Tl": 3.9, "Zr–Zr": 3.9}, "lowest_mixture_of_other_formulas": [{"formula": "Tl2ZrS3", "space_group": "P2_1/m", "share_of_atoms": 0.444, "formation_energy_eV_per_atom": -1.181, "structure_is_from": "the Materials Project"}, {"formula": "TlAg5S3", "space_group": "P6_3/mcm", "share_of_atoms": 0.333, "formation_energy_eV_per_atom": -0.2, "structure_is_from": "our own calculations"}, {"formula": "TlAgZrS3", "space_group": "P2_1/m", "share_of_atoms": 0.222, "formation_energy_eV_per_atom": -1.072, "structure_is_from": "Alexandria"}], "energy_above_that_mixture_meV_per_atom": 38}, "notes_on_the_results": {"notes": ["Through its 7 S, Tl shares faces with 3 Tl and 1 Zr, edges with 4 Tl, 3 Ag and 1 Zr, and corners with 7 Ag and 6 Zr. Through its 4 S, Ag shares edges with 3 Tl, 2 Ag and 2 Zr, and corners with 7 Tl, 2 Ag (Ag–S–Ag 97°) and 1 Zr. Through its 6 S, Zr shares faces with 2 Tl, edges with 2 Tl, 4 Ag and 2 Zr, and corners with 12 Tl and 2 Ag.", "The formation energy is relative to hcp Tl, fcc Ag, ω-Zr (lower in r²SCAN than its usual form) and orthorhombic S₈.", "No moments survive from a start with parallel spins.", "The band gap is indirect, from the zone-boundary point k = (1, 0, 0) to Γ. The least direct gap lies at Γ. Here k is in the reciprocal axes of the conventional cell."]}, "run_times": {"relaxation_and_ground_state": ["The learned potential PET-MAD, first guess at the structure, which DFT may not use (9 atoms): 17 s on 4 vCPUs (AMD EPYC).", "Our DFT code, r²SCAN single point, 2 runs (9 atoms): 7 s (36 k-points) and 16 s (48 k-points, spin-polarised) on 4 vCPUs (Intel Xeon).", "Our DFT code, r²SCAN relaxation (9 atoms, 48 k-points, 8 steps): 20 s on 4 vCPUs (Intel Xeon).", "Our DFT code, r²SCAN relaxation (9 atoms, 200 k-points, 2 steps): 16 s on 16 vCPUs (Intel Xeon).", "Our DFT code, r²SCAN single point with band energies, 2 runs (9 atoms, 48 k-points): 7 s (bands at 17 k-points) and 25 s (bands at 86 k-points) on 4 vCPUs (Intel Xeon).", "Our DFT code, r²SCAN+SOC single point with band energies (9 atoms, 36 k-points, bands at 8 k-points): 11 s on 16 vCPUs (Intel Xeon).", "Together these used 13 vCPU-minutes."]}}